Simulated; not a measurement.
{"formula": "DyTaO4", "space_group": "P2/c", "property": "effective masses", "method": {"name": "r²SCAN without spin–orbit coupling or phonons, as the bare bands' conductivity masses, averaged over each edge's carriers at 300 K", "program": "Our DFT code and BoltzTraP2 26.3.1", "known_error": "We have no test with 4f electrons in the core, and in our tests against HSE06 with spin–orbit coupling, r²SCAN's mean masses were 8% off for the electrons of 12 semiconductors and 13% off for the holes of nine, which were mostly too light."}, "notes": ["A carrier's mass is the harmonic mean over directions.", "The distance to the next band is the least at one k-point, among the states within 0.1 eV of the edge.", "Spin–orbit coupling on its heavy atoms can change the masses markedly.", "Real 4f levels, which are left out, can lie within the gap, and then take the place of a band edge.", "Coordinates of k are in the reciprocal axes of the conventional cell.", "The remaining notes are on the crystal's structure and ground state.", "Dy is calculated as trivalent, with its 4f electrons held in the core, so their moment and levels are left out. Its PAW file is pslibrary's, regenerated with an added f projector that was set by agreement with VASP.", "The gap in r²SCAN is usually too narrow, but the 4f levels that are left out, above all Pr's and Tb's, can really lie inside a wide gap, and make the real one narrower still.", "The ground state's values with spin–orbit coupling are our DFT code's without it, plus the changes that VASP finds in r²SCAN, since our DFT code can't add it with our PAW files that hold 4f electrons in the core."], "values": {"electron_mass_mₑ": 1.9, "electron_masses_by_direction_mₑ": {"at 37° from c": 1.3, "at 37° from the normal to the bc plane": 2.4, "along b": 2.6}, "electron_density_of_states_mass_mₑ": 3.0, "effective_density_of_conduction_states_at_300_K_per_cm3": 1.3e+20, "conduction_bottom_at": "near k = (0.34, 0.5, 0.35)", "distance_to_the_next_conduction_band_eV": 0.12, "hole_mass_mₑ": 2.2, "hole_masses_by_direction_mₑ": {"at 37° from c": 1.3, "along b": 3.2, "at 37° from the normal to the bc plane": 4.1}, "hole_density_of_states_mass_mₑ": 2.3, "effective_density_of_valence_states_at_300_K_per_cm3": 8.8e+19, "valence_top_at": "Γ", "distance_to_the_next_valence_band_eV": 0.1}, "structure": {"cell": {"a": 5.111, "b": 5.439, "c": 5.303, "beta": 96.5}, "sites": [["Dy", "2e", 0, 0.2351, 0.25], ["Ta", "2f", 0.5, 0.6958, 0.25], ["O", "4g", 0.2512, 0.0822, 0.599], ["O", "4g", 0.2673, 0.438, 0.9904]], "relaxed_in": "r²SCAN", "starting_structure": "a calculated one from the Materials Project"}, "ground_state": {"method": "r²SCAN", "program": "our DFT code", "energy_above_hull_meV_per_atom": 0, "magnetic_order_without_4f_moments": "none"}, "run_times": {"this_property": ["Our DFT code, r²SCAN single point with band energies, 5 runs (12 atoms, 72 k-points): from 6 s (bands at 111 k-points) to 8 s (bands at 320 k-points) on 16 vCPUs (AMD EPYC), summing to 32 s.", "Our DFT code, r²SCAN single point with band energies (12 atoms, 72 k-points, bands at 1 k-point): 6 s on 4 vCPUs (AMD EPYC).", "BoltzTraP2, band interpolation and Boltzmann transport (12 atoms, 6 bands, 623 irreducible k-points): 10 s on 4 vCPUs (Intel Xeon).", "Together these used 9.6 vCPU-minutes."]}}